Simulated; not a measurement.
{"material": "amorphous SiO₂/largely crystalline HfO₂ with an oxide layer of 75% Rb and 25% Ta", "family": "dipole layers between amorphous silica and largely crystalline hafnia", "design": {"dopant": "Ta", "codopant": "Rb", "share": 75}, "added_cations_1e14_per_cm2": {"Rb": 5.44, "Ta": 1.81}, "method": "Learned potentials made this structure. NEP89 quenched the two films, and PET-MAD relaxed them, and then, with every mass set to 25 u, melted the middle of the stack at 5000 K, held it at 3200 K for 4.5 ps, cooled it to 1400 K in 9 ps and then to 100 K, and relaxed it. r²SCAN at 500 eV (PAW, Γ point, dipole correction) then relaxed it for up to 12 steps, towards 0.12 eV/Å. Atoms tagged 0 stayed where the potentials put them, and those tagged 2 moved as one body. The undoped stacks' and crystalline oxides' values were calculated beforehand in the DFT code, with the same PAW files. A threshold shift is the vacuum step of a blank, which is the same stack with a layer of HfO₂, less this stack's.", "check_against_measurements": "This method missed its check: for six elements, differences between mean shifts were 0.32 V off, where 0.25 was allowed and predicting no change gives 0.44. That supports a large change's direction, and not its size. The other quantities are unchecked. No measured shift was compared for Rb.", "limits": "There is no silicon channel, gate metal or fixed charge, and the layer was put at the interface by hand. The potentials have no explicit long-range electrostatics. PET-MAD's energies favour large dipoles more than r²SCAN's do, so it probably exaggerates differences between layers. The slab's free faces can set its gap. The melt's height is fixed by an assumed volume for each oxide, which the added thickness mostly repeats.", "note": "This is one small glass. Its step scatters from glass to glass by 0.6 to 1.2 V, depending on the layer, so only the mean of many is a prediction. A state's shares are as the DFT code divides it among the atoms, and another division would give other shares.", "zero_of_the_shifts": "The blank only adds HfO₂ to HfO₂, which should shift nothing, yet its vacuum step lies 0.26 ± 0.05 V from that of the stack with no layer, for an unknown cause. So the zero of these shifts is unsure by about that much, and those from the blank were mostly more negative than the measured ones.", "threshold_shift_of_all_cells_V": {"mean": -1.514, "standard_error": 0.102, "cells": 122, "mean_from_the_stack_with_no_layer": -1.242}, "r2SCAN": {"vacuum_step_hafnia_less_silica_eV": -0.117, "slab_gap_eV": 3.531, "highest_filled_state_shares": {"O": 0.94, "Si": 0.04, "Hf": 0.0, "Rb": 0.03, "Ta": 0.0}, "lowest_empty_state_shares": {"O": 0.37, "Si": 0.02, "Hf": 0.03, "Rb": 0.01, "Ta": 0.57}, "threshold_shift_V": -1.249, "largest_force_left_eV_per_angstrom": 0.119, "dopants": {"Rb": {"effective_coordination_number": 4.96, "oxygen_bond_angstrom": 2.908, "share_of_its_oxygens_on_Si": 0.52, "share_of_its_oxygens_on_Hf": 0.43}, "Ta": {"effective_coordination_number": 4.34, "oxygen_bond_angstrom": 1.891, "share_of_its_oxygens_on_Si": 0.25, "share_of_its_oxygens_on_Hf": 0.62}}, "Si_O_Si_bridges": 44, "oxygens_on_one_Si": 8, "O_O_bonds": 0}, "structure_from_the_learned_potentials": {"cell_angstrom": [10.5, 10.5, 30.0], "elements": "O O O O O Si Si O Si Si Si Si O O O O O O Si O O O Si O Si Si O Si Si O O O O O O Si O O O O Si O O O O Si Si Si O O O Si Si Si O O O O O O O Si O O O Si O O Si Si O O Hf O O O Hf Hf O O O O Hf O O Hf O O Hf O Hf O O O Hf O O O O O Hf Hf O O O O O O O Hf O O O O O O O Hf Hf Hf Hf O O O O O Hf O O Hf Hf O O Hf Hf O O Hf Hf O Hf Hf O O Rb O Rb O O O O Ta Rb O O Rb Rb Ta Rb O", "tags": "0001110111010010110000111011001110100011000101001010110000100111100011111221121121211121112222111222211222222112111211222111222222121121121112211111111111111111", "positions_angstrom": [[0.65, 7.372, 8.888], [7.923, 1.244, 9.116], [8.606, 9.774, 6.104], [2.73, 2.795, 17.061], [2.946, 10.196, 11.395], [7.819, 6.761, 10.266], [7.054, 9.508, 6.546], [6.653, 7.106, 11.295], [8.041, 2.834, 9.447], [7.1, 5.626, 12.341], [3.577, 5.791, 7.478], [3.8, 9.467, 12.667], [9.646, 9.429, 8.411], [1.666, 3.479, 5.552], [9.02, 7.854, 10.39], [0.365, 2.667, 7.65], [3.878, 5.875, 14.009], [2.88, 5.772, 11.527], [6.63, 6.561, 7.282], [2.725, 1.775, 7.173], [2.504, 6.864, 6.879], [7.392, 6.573, 8.726], [1.304, 3.605, 16.983], [9.858, 3.012, 12.641], [5.336, 3.637, 11.124], [6.426, 0.661, 8.854], [5.79, 0.571, 10.336], [8.294, 2.683, 13.127], [10.016, 9.482, 6.843], [9.395, 3.806, 5.779], [9.455, 2.914, 10.179], [8.282, 5.416, 11.097], [5.285, 10.306, 12.724], [0.58, 0.2, 6.66], [4.164, 7.913, 12.21], [1.262, 1.297, 7.663], [8.175, 3.65, 8.092], [7.003, 2.709, 5.852], [6.646, 3.34, 10.201], [3.925, 3.642, 10.339], [0.353, 3.848, 6.503], [1.536, 0.612, 9.091], [5.041, 6.431, 7.57], [0.947, 1.441, 11.43], [3.737, 4.37, 6.733], [4.049, 6.327, 12.53], [5.783, 1.675, 6.162], [3.136, 2.977, 6.168], [8.525, 2.337, 14.714], [4.432, 2.27, 5.435], [5.024, 1.318, 18.844], [7.929, 3.869, 6.505], [2.69, 4.712, 10.331], [1.572, 0.145, 10.662], [6.676, 9.743, 8.119], [6.801, 7.912, 6.376], [5.627, 1.62, 7.796], [6.175, 0.134, 5.72], [7.288, 6.359, 13.708], [0.434, 5.36, 7.12], [0.163, 8.031, 6.426], [10.244, 8.514, 9.598], [0.554, 9.372, 10.704], [7.368, 3.954, 12.895], [3.159, 9.576, 14.089], [0.928, 6.899, 7.332], [2.892, 5.455, 8.91], [7.207, 5.324, 6.395], [5.962, 1.014, 11.9], [0.161, 2.847, 11.215], [1.286, 3.948, 10.737], [5.405, 5.125, 11.901], [10.242, 2.653, 19.316], [1.544, 0.199, 22.552], [10.288, 8.304, 24.563], [4.958, 9.096, 18.831], [6.777, 7.85, 19.131], [3.291, 1.616, 23.036], [1.653, 6.67, 18.978], [10.178, 1.361, 20.896], [6.793, 0.246, 24.507], [10.308, 9.382, 20.62], [10.289, 6.864, 23.039], [7.044, 7.842, 17.013], [1.522, 1.519, 19.109], [8.52, 5.234, 20.446], [5.04, 7.979, 22.749], [4.991, 6.605, 18.913], [1.591, 0.005, 20.439], [1.705, 9.145, 18.905], [5.041, 9.452, 24.138], [8.552, 5.451, 22.553], [3.291, 0.247, 24.509], [8.538, 7.977, 22.751], [3.386, 2.561, 19.04], [3.37, 1.351, 20.848], [9.145, 8.188, 14.87], [6.787, 8.305, 24.565], [5.04, 2.73, 22.746], [6.792, 5.495, 24.508], [5.041, 4.202, 24.136], [1.508, 5.263, 20.411], [8.424, 0.03, 16.247], [10.294, 5.496, 24.513], [3.291, 5.497, 24.51], [3.292, 8.307, 24.563], [8.552, 0.199, 22.553], [1.543, 5.449, 22.554], [10.293, 0.245, 24.51], [10.382, 7.885, 19.224], [10.32, 4.09, 20.734], [8.541, 2.728, 22.75], [3.308, 6.573, 20.943], [3.342, 9.329, 20.836], [3.186, 4.077, 20.407], [1.54, 7.977, 22.752], [8.558, 6.647, 19.052], [3.322, 7.924, 19.41], [3.289, 6.867, 23.038], [6.788, 6.866, 23.039], [1.541, 9.452, 24.138], [6.752, 4.1, 20.674], [6.737, 6.604, 20.862], [1.149, 4.088, 18.574], [5.046, 0.203, 22.552], [10.293, 3.055, 24.56], [8.541, 9.451, 24.138], [6.789, 3.056, 24.562], [1.544, 2.728, 22.749], [1.543, 4.201, 24.138], [8.551, 10.461, 20.357], [3.293, 3.055, 24.562], [8.572, 9.138, 18.757], [5.025, 5.214, 20.387], [6.79, 1.618, 23.037], [10.345, 6.606, 20.896], [10.394, 2.552, 17.034], [8.544, 4.201, 24.137], [5.058, 10.476, 20.407], [6.841, 1.368, 20.784], [6.749, 2.698, 19.17], [10.292, 1.614, 23.036], [5.042, 5.452, 22.552], [1.147, 4.588, 15.784], [10.0, 5.741, 13.929], [8.523, 3.808, 18.934], [2.077, 7.404, 15.648], [7.516, 1.366, 12.404], [10.298, 7.89, 17.211], [6.816, 9.335, 20.579], [5.089, 3.837, 18.793], [8.706, 8.607, 16.543], [5.982, 5.399, 15.93], [6.988, 2.534, 17.015], [8.64, 1.316, 18.696], [7.875, 8.993, 12.818], [4.928, 10.438, 16.236], [8.613, 1.838, 16.568], [2.854, 3.186, 14.043], [5.145, 2.4, 12.17]]}, "structure_after_r2SCAN": {"cell_angstrom": [10.5, 10.5, 30.0], "elements": "O O O O O Si Si O Si Si Si Si O O O O O O Si O O O Si O Si Si O Si Si O O O O O O Si O O O O Si O O O O Si Si Si O O O Si Si Si O O O O O O O Si O O O Si O O Si Si O O Hf O O O Hf Hf O O O O Hf O O Hf O O Hf O Hf O O O Hf O O O O O Hf Hf O O O O O O O Hf O O O O O O O Hf Hf Hf Hf O O O O O Hf O O Hf Hf O O Hf Hf O O Hf Hf O Hf Hf O O Rb O Rb O O O O Ta Rb O O Rb Rb Ta Rb O", "tags": "0001110111010010110000111011001110100011000101001010110000100111100011111221121121211121112222111222211222222112111211222111222222121121121112211111111111111111", "positions_angstrom": [[0.65, 7.372, 8.888], [7.923, 1.244, 9.116], [8.606, 9.774, 6.104], [2.834, 2.872, 16.98], [2.964, 10.211, 11.359], [7.818, 6.772, 10.266], [7.054, 9.508, 6.546], [6.651, 7.123, 11.285], [8.061, 2.832, 9.447], [7.117, 5.633, 12.336], [3.577, 5.791, 7.478], [3.806, 9.491, 12.642], [9.646, 9.429, 8.411], [1.666, 3.479, 5.552], [9.015, 7.865, 10.382], [0.365, 2.667, 7.65], [3.946, 5.909, 13.99], [2.917, 5.775, 11.52], [6.63, 6.561, 7.282], [2.725, 1.775, 7.173], [2.504, 6.864, 6.879], [7.392, 6.573, 8.726], [1.421, 3.707, 16.913], [9.861, 3.056, 12.6], [5.371, 3.653, 11.123], [6.426, 0.661, 8.854], [5.798, 0.579, 10.336], [8.312, 2.718, 13.114], [10.016, 9.482, 6.843], [9.395, 3.806, 5.779], [9.493, 2.914, 10.137], [8.29, 5.432, 11.085], [5.294, 10.325, 12.712], [0.58, 0.2, 6.66], [4.172, 7.943, 12.178], [1.262, 1.297, 7.663], [8.175, 3.65, 8.092], [7.003, 2.709, 5.852], [6.671, 3.34, 10.194], [3.973, 3.661, 10.315], [0.353, 3.848, 6.503], [1.536, 0.612, 9.091], [5.041, 6.431, 7.57], [0.935, 1.435, 11.425], [3.737, 4.37, 6.733], [4.085, 6.356, 12.511], [5.783, 1.675, 6.162], [3.136, 2.977, 6.168], [8.576, 2.43, 14.685], [4.432, 2.27, 5.435], [5.123, 1.469, 18.773], [7.929, 3.869, 6.505], [2.722, 4.708, 10.334], [1.575, 0.149, 10.66], [6.676, 9.743, 8.119], [6.801, 7.912, 6.376], [5.627, 1.62, 7.796], [6.175, 0.134, 5.72], [7.304, 6.369, 13.699], [0.434, 5.36, 7.12], [0.163, 8.031, 6.426], [10.247, 8.516, 9.6], [0.565, 9.368, 10.701], [7.356, 3.961, 12.846], [3.143, 9.625, 14.048], [0.928, 6.899, 7.332], [2.892, 5.455, 8.91], [7.207, 5.324, 6.395], [5.977, 1.031, 11.899], [0.178, 2.857, 11.201], [1.329, 3.931, 10.727], [5.426, 5.144, 11.882], [10.354, 2.8, 19.248], [1.648, 0.345, 22.469], [10.392, 8.45, 24.48], [5.061, 9.249, 18.76], [6.869, 7.995, 19.07], [3.395, 1.762, 22.953], [1.758, 6.814, 18.89], [10.274, 1.504, 20.815], [6.897, 0.392, 24.424], [10.404, 9.521, 20.542], [10.393, 7.01, 22.956], [7.108, 7.969, 16.953], [1.62, 1.658, 19.042], [8.624, 5.375, 20.364], [5.144, 8.125, 22.666], [5.09, 6.752, 18.835], [1.685, 0.148, 20.363], [1.798, 9.295, 18.827], [5.145, 9.598, 24.054], [8.656, 5.596, 22.47], [3.394, 0.392, 24.426], [8.641, 8.122, 22.668], [3.483, 2.711, 18.977], [3.472, 1.499, 20.762], [9.171, 8.276, 14.813], [6.891, 8.451, 24.482], [5.144, 2.876, 22.662], [6.896, 5.641, 24.425], [5.145, 4.348, 24.053], [1.614, 5.411, 20.333], [8.498, 0.146, 16.179], [10.397, 5.641, 24.43], [3.395, 5.643, 24.427], [3.395, 8.452, 24.48], [8.656, 0.345, 22.47], [1.647, 5.595, 22.47], [10.397, 0.39, 24.427], [10.488, 8.03, 19.143], [10.433, 4.235, 20.652], [8.645, 2.873, 22.667], [3.41, 6.723, 20.857], [3.44, 9.477, 20.756], [3.288, 4.224, 20.339], [1.644, 8.123, 22.669], [8.656, 6.782, 18.965], [3.42, 8.077, 19.335], [3.393, 7.012, 22.955], [6.892, 7.012, 22.956], [1.645, 9.598, 24.055], [6.848, 4.248, 20.593], [6.839, 6.748, 20.776], [1.287, 4.213, 18.494], [5.149, 0.349, 22.469], [10.397, 3.201, 24.477], [8.645, 9.596, 24.055], [6.893, 3.202, 24.479], [1.648, 2.873, 22.666], [1.647, 4.347, 24.054], [8.653, 10.599, 20.289], [3.397, 3.201, 24.479], [8.666, 9.28, 18.676], [5.12, 5.363, 20.311], [6.894, 1.763, 22.954], [10.445, 6.752, 20.803], [10.498, 2.701, 16.953], [8.648, 4.347, 24.054], [5.161, 10.625, 20.332], [6.949, 1.511, 20.698], [6.833, 2.85, 19.099], [10.396, 1.76, 22.953], [5.146, 5.598, 22.468], [1.31, 4.7, 15.714], [9.966, 5.756, 14.05], [8.626, 3.94, 18.864], [2.154, 7.471, 15.63], [7.53, 1.389, 12.398], [10.382, 8.012, 17.124], [6.917, 9.478, 20.509], [5.182, 3.992, 18.716], [8.772, 8.726, 16.487], [5.962, 5.515, 15.982], [7.081, 2.662, 16.962], [8.767, 1.445, 18.611], [7.889, 9.02, 12.77], [4.977, 10.559, 16.181], [8.71, 1.94, 16.56], [2.939, 3.205, 14.039], [5.156, 2.414, 12.158]]}, "run_times": ["melt and quench of 2 cells with the learned potential PET-MAD, 64 runs (160 atoms): 2,483 to 6,581 s each on 4 vCPUs (AMD EPYC, Intel Xeon).", "r²SCAN relaxation, 122 runs (160 atoms): 119 to 1,539 s each on 16 vCPUs (AMD EPYC, Intel Xeon).", "HSE06 single point, 3 runs (160 atoms): 380 to 467 s each on 16 vCPUs (AMD EPYC)."]}